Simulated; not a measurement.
{"formula": "GdVO4", "space_group": "I4_1/amd", "property": "relaxed structure and ground state", "method": {"name": "PBE+U (U = 2.4 eV on V)", "program": "dft", "in_general": "The crystal is relaxed with density functional theory in a plane-wave PAW code, using PBE+U, with spin. That is PBE, a GGA functional, with Dudarev's U of 2.4 eV on V, 2.8 eV on Cr, 3.9 eV on Mn, 3.5 eV on Fe, 3.32 eV on Co, 6.2 eV on Ni, 4.38 eV on Mo and 6.2 eV on W. DFT starts from a learned potential's guess (PET-MAD or PET-OMat) where that lies near the starting structure, and from the starting structure too where the guess goes far. A few collinear magnetic orders are tried wherever a moment survives, and the relaxation keeps the starting symmetry unless such an order, or an order of the orbitals, lowers it. All this is at 0 K, for perfectly ordered crystals, without zero-point energy, spin–orbit coupling or long-range dispersion forces. Each U acts on the metal's d orbitals, made orthogonal to its neighbours' orbitals. The values are those that Wang et al. use (2021, Sci. Rep. 11, 15496), but we refitted V's, Cr's and Fe's to measured enthalpies, since theirs act on other orbitals and are too strong on these. With a U the d electrons can settle in several states. So where a magnetic ion's electrons have a choice of orbitals, or a magnet has little or no gap, the DFT code searches for the lowest state within the cell. Where its orbitals have less symmetry than the crystal, the atoms are free to follow.", "caveats": ["The reference energies of O₂, F₂, Cl₂ and each metal with a U, and most values of U, were fitted to measured formation enthalpies, which may have included this crystal's."]}, "structure": {"origin_choice": 2, "cell": {"a": 7.277, "c": 6.38}, "sites": [["Gd", "4a", 0, 0.75, 0.125], ["V", "4b", 0, 0.25, 0.375], ["O", "16h", 0, 0.0678, 0.2027]], "relaxed_in": "PBE+U (U = 2.4 eV on V)", "starting_structure": "a measured one from the Crystallography Open Database", "before_relaxation": {"space_group": "I4_1/amd", "origin_choice": 2, "cell": {"a": 7.19, "c": 6.33}, "sites": [["Gd", "4a", 0, 0.75, 0.125], ["V", "4b", 0, 0.25, 0.375], ["O", "16h", 0, 0.06, 0.225]]}}, "values": {"volume_Å3_per_atom": 14.08, "density_g_per_cm3": 5.35, "formation_energy_eV_per_atom": -3.164, "band_gap_eV": 3.02, "least_direct_gap_eV": 3.02, "magnetic_order": "antiferromagnetic", "net_spin_moment_μB_per_formula_unit": 0.0, "largest_atomic_spin_moment_μB": 6.83}, "measured": ["Measured at an unlisted temperature: a = 7.190 Å and c = 6.330 Å (Milligan and Vernon, Journal of Physical Chemistry 56, 145, 1952; COD 1527824). The relaxed volume is 3.2% larger. In the measured cell, the relaxed fractional coordinates put every atom within 0.16 Å of its measured place."], "notes_on_the_results": {"notes": ["Relaxed GdVO₄: space group I4_1/amd, 12 atoms in the primitive cell, 14.08 Å³ per atom, 5.35 g/cm³", "Neighbours: Gd has 8 O (4 at 2.37 and 4 at 2.48 Å) [distorted GdO₈ triangular dodecahedron]. V has 4 O at 1.72 Å [VO₄ tetrahedron, angles 101 to 114°]. O has 1 V at 1.72 Å and 2 Gd at 2.37 and 2.48 Å. The shortest Gd–V distance is 3.19 Å, Gd–Gd 3.97 Å and V–V 3.97 Å.", "DFT ends in this structure both from the starting structure and from a learned potential's guess.", "Formation energy: −3.164 eV per atom, from hcp Gd (space group P6_3/mmc, antiferromagnetic in PBE, unlike the real metal), V's fitted energy and O₂'s fitted energy.", "Magnetism: antiferromagnetic, with no net moment. Spins are opposed in all of the Gd–Gd pairs at 3.97 Å. The spins form alternating (110) layers, 2.6 Å apart. The moments within atomic spheres, whose radii are about 0.4 of each atom's shortest bond and so grow with it, are Gd ±6.83 μB.", "This is the lowest state found from six collinear starts. On the structure relaxed from parallel spins, rougher runs with fewer k-points give the states these energies in meV per Gd, by the share of Gd–Gd pairs that are opposed: this order (all at 3.97 Å, all at 6.01 Å and none at 6.05 Å), −1.9; 3/4 at 3.97 Å, 1/4 at 6.01 Å and half at 6.05 Å, −1.4; half at 3.97 Å, half at 6.01 Å and half at 6.05 Å, −1.0; half at 3.97 Å, half at 6.01 Å and all at 6.05 Å, −0.9; parallel, 0. With the full k-points, and relaxed only where that promised a gain, this state lies 1.9 meV per Gd below parallel spins. Relaxing this order promised next to no gain, so its structure is the one to which the parallel start relaxed. The list leaves out further states, from −0.6 up.", "Occupations of the d shells' natural orbitals, out of 1 for each spin, with U = 2.4 eV on V: V, 0.36 × 2, 0.34, 0.30, 0.29 in both spins.", "Band gap (PBE+U): 3.02 eV, direct, at Γ."]}, "run_times": {"this_calculation": ["PBE+U single point, 10 runs (spin-polarised): from 6 s (12 atoms, 32 k-points, light settings) to 16 s (12 atoms, 6×6×6 k-mesh) on 4 vCPUs (AMD EPYC), summing to 1.9 min.", "PBE+U relaxation, 2 runs (12 atoms, spin-polarised, 6 steps): 11 s (32 k-points) and 12 s (4×4×4 k-mesh) on 4 vCPUs (AMD EPYC).", "PBE+U single point with band energies, 3 runs (12 atoms, 6×6×6 k-mesh, spin-polarised): from 15 s (bands at 9 k-points) to 28 s (bands at 60 k-points) on 4 vCPUs (AMD EPYC), summing to 58 s.", "Together these used 13 vCPU-minutes."]}}